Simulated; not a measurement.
{"formula": "Mg2TeS", "space_group": "P3m1", "property": "point defect", "of": {"defect": "F on Te's site"}, "method": {"name": "DD-RSH-CAM supercell at one k-point, with the atoms held where r²SCAN+rVV10 left them after a search in PBEsol, and corrected for its size", "program": "VASP 6.6.1, with our DFT code for the band gap and the permittivities, and pydefect 0.10.1 for the correction", "known_error": "Seventeen donors' levels were 0.19 eV from measured ones on average, but the six deeper than 0.1 eV were 0.4 off and the worst 1.7."}, "notes": ["Charges from +1 to −1 were calculated, in a supercell of 48 atoms whose images lie 11.0 Å apart. There, at one mean-value k-point, away from Γ, VASP relaxed eleven defect structures with PBEsol, and then, with r²SCAN+rVV10, the best at each charge that the defect held. A relaxation stops, often at its first step in the second functional, once it is predicted to gain under 4 meV more in the first or 8 meV in the second, and that gain is counted. One that runs out of steps may have up to 50 meV left. The size correction (after Kumagai and Oba) uses a static permittivity of 7.0 to 7.7 by axis.", "Only the nearest neighbours are listed, so longer bonds may be left out.", "The remaining notes are on the crystal's structure and ground state.", "The gap in r²SCAN+rVV10 is typically 20 to 30% too narrow, by our tests.", "With spin–orbit coupling a gap in r²SCAN+rVV10 is usually too narrow, so it needn't be nearer the real one than the gap without."], "caution": "The crystal's structure or ground state is in some doubt; see the notes after the results.", "values": {"host_band_gap_eV": 3.09, "stable_charges": [1, -1], "transition_levels": [{"charges": "+1/-1", "above_valence_band_eV": 2.63, "below_conduction_band_eV": 0.46}]}, "structure": {"cell": {"a": 4.275, "c": 6.96}, "sites": [["Mg", "1a", 0, 0, 0], ["Mg", "1b", "1/3", "2/3", 0.4371], ["Te", "1a", 0, 0, 0.5984], ["S", "1b", "1/3", "2/3", 0.0867]], "relaxed_in": "r²SCAN+rVV10", "starting_structure": "a calculated one from the Open Quantum Materials Database"}, "ground_state": {"method": "r²SCAN+rVV10", "program": "our DFT code", "energy_above_hull_meV_per_atom": 91, "magnetic_order": "none"}, "notes_on_the_results": {"notes": ["VASP then ran DD-RSH-CAM on three of the defect's structures and on the perfect cell, with the atoms held. Those are the states that were stable in r²SCAN or might become so, and the hybrid hasn't tested any other charge. The valence-band top is the perfect cell's highest level, moved by r²SCAN's step from its k-point to the true top, and the gap of 3.1 eV is DD-RSH-CAM's by our DFT code. These values leave out spin–orbit coupling, which narrows the ground state's gap by 0.27 eV. DD-RSH-CAM's share of exact exchange falls from 100% at short range to 22% at long range, which is the inverse of the crystal's electronic permittivity, and is half way between at 0.4 Å.", "As the Fermi level rises through the gap, the defect's charge goes from +1 to −1. (+1/−1) lies 2.63 eV above the valence-band top and 0.46 eV below the conduction-band bottom. It takes more than one electron at once (negative U), and there the charge 0 lies 0.39 eV higher by a hydrogen-like estimate.", "Counting from the valence-band top, the study from r²SCAN+rVV10's energies, in HSE06's gap of 2.4 eV, has (+1/−1) at 2.17 eV. That puts (+1/−1) 0.22 eV below HSE06's conduction-band bottom.", "At a charge of +1, it has 3 Mg at 2.07 Å, where Te had 4 Mg at 2.71 to 2.80 Å (of which 1 Mg is now 4.82 Å away), and lies 1.0 Å off the site, and one Mg atom has moved 1.0 Å away from the defect's site. At a charge of −1, it has 2 Mg at 1.88 to 2.01 Å, where Te had 4 Mg at 2.71 to 2.80 Å (of which 2 Mg are now 3.08 to 3.19 Å away), and lies 1.0 Å off the site, and one Mg atom has moved 0.9 Å towards the defect's site.", "The remaining notes are on the crystal's structure and ground state.", "Another structure of this formula, one from Alexandria in space group I-42d, lies 35 meV per atom below the crystal."]}, "run_times": {"this_property": ["Our DFT code, r²SCAN DFPT permittivity and Born charges with their ground state (4 atoms, 196 k-points, further k-points of its own for the field's response): 29 s on 4 vCPUs (Intel Xeon).", "Our DFT code, RPA@r²SCAN dielectric matrix at one q-point with its ground state (4 atoms, 9 k-points, 989 empty bands, 150 eV screening cutoff): 12 s on 16 vCPUs (Intel Xeon).", "Our DFT code, DD-RSH-CAM single point (4 atoms, 108 k-points): 17 s on 16 vCPUs (Intel Xeon).", "Our DFT code, r²SCAN single point, 2 runs (4 atoms): 9 s (108 k-points) and 10 s (450 k-points) on 4 vCPUs (AMD EPYC).", "Our DFT code, r²SCAN single point with band energies, 2 runs (4 atoms, 108 k-points): 6 s (bands at 3 k-points) and 11 s (bands at 69 k-points) on 4 vCPUs (AMD EPYC).", "Our DFT code, HSE06 single point (4 atoms, 108 k-points): 23 s on 16 vCPUs (Intel Xeon).", "Our DFT code, r²SCAN single point with band energies (4 atoms, 240 k-points, bands at 4 k-points): 4 s on 4 vCPUs (Intel Xeon).", "Our DFT code, r²SCAN DFPT Γ-point phonons, permittivity and Born charges with their ground state (4 atoms, 196 k-points, further k-points of its own for the field's response): 49 s on 4 vCPUs (Intel Xeon).", "pydefect, finite-size charge corrections, 12 runs: 1 to 3 s each on 4 vCPUs (AMD EPYC), summing to 27 s.", "Its runs, timed or not, include those on the perfect crystal, and the semilocal search for the defect's structures."]}}